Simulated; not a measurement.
{"what": "The passage of one Au atom through monolayer h-BN with a four-atom hole (one N and its three neighbours) whose 6 rim atoms each carry one H.", "series": ["Metals through monolayer h-BN with a four-atom hole (one N and its three neighbours) whose 6 rim atoms each carry one H (the metal changes)", "Au through openings in monolayer h-BN (the opening changes)"], "method": "Plane-wave PAW DFT in our DFT code, with a smooth cutoff about 510 eV, Gaussian smearing of 0.01 eV, a dipole correction and a search for lower electronic states at each minimum and top. Structures, and every value that names no other method, are from r²SCAN+rVV10 on Γ alone, at its own lattice constant. The values of HSE06+rVV10, rev-vdW-DF2, RPBE are single points at those structures, and not their own minima or saddles. HSE06's rVV10 has our DFT code's own fitted damping. RPBE has no dispersion. The periodic cell is neutral, with one guest, and the sheet free-standing, with no substrate, metal film or field. Energies are static, with no zero-point or thermal terms, and with collinear spin and no spin–orbit coupling.", "search": "The learned potential PET-MAD-S 1.6 proposed the structures: it dropped the atom on up to ten spots of each face (or of one, where they're alike) and put it at 16 random places in the sheet, all within 3.1 Å of the defect's middle, and relaxed 4 ways through, of which 1 had its minima relaxed in DFT. The minima and tops given here were then relaxed in r²SCAN+rVV10, with every atom free and the cell fixed, the tops by a climbing elastic band. The atom was also dropped into the widest channel in r²SCAN+rVV10 itself. The path is the lowest over all those hops, which may be joined through copies by symmetry. Hops that looked far lower than the highest weren't climbed. No path was tried on which the atom stays behind in place of one of the sheet's, so a lower route may exist.", "lab_check": "The barriers are unchecked, as we found no measured one for a metal's passage through a known opening. Against related measurements, mostly on supported sheets or bulk crystals, r²SCAN+rVV10 missed two of our marks. Taking a top under the free atom's energy plus 0.3 eV as passable, it gave 4 of 5 reported outcomes (3 of them inferred with DFT's help), but not the only one that was blocked, Au at bilayer silica. For K on graphene it gave a binding 46% (0.46 eV) stronger, and a height just over 7% lower, than those on graphite, against marks of 25% and 7%. It met our marks on 6 bond lengths in graphene's holes (1.2% off on average; 4 are EXAFS fits of N-doped carbon powders) and on adatoms' sites and magnetism (5 of 6 right, but not Co's site).", "known_errors": "The search can miss a lower path or minimum. A second one, with other random starts and twice the effort, moved 5 of 58 random cases' barriers by over 0.1 eV: one down by 0.4 eV (53%), and four up by 8 to 14%. Another learned potential led DFT to a barrier over 0.1 eV lower in 2 of 27 (by 4 to 5%), and to such a deeper minimum in 1 of 28 (by 7% of its binding). Cells about twice as large moved 10 barriers by 0.05 eV on average (1.5% of their mean, but 45% of the smallest), and their binding energies by up to 7%, though the cases that depend most on the k-mesh weren't among them. In 4 cases VASP, on the same structures, differed by up to 0.02 eV in the barrier (at most 8%) and up to 0.13 eV in the binding energy (29% of that one).", "definitions": "A minimum counts if the guest has pulled none of the sheet's atoms from its place and lies within 3.9 Å of the defect's axis, or else only where no other was found. A landing is the lowest such one that an atom dropped from that side relaxed into, which can lie within the sheet, or at which the proposed paths stopped at over 0.5 Å from the middle on that side, if the way from there has the same top. A barrier is the path's top over that landing, so it leaves out the energy to get away again afterwards. The binding energy is the free atom's and the empty sheet's, less that of the deepest minimum that counts, which needn't lie on the path. A height is over the sheet's middle plane, as that lies about the atom. The solid metal is fcc Au.", "empty_sheet": {"cell": "B33N35H6", "unstrained_lattice_constant_A": 2.499, "faces_are_alike": true, "widest_straight_channel_radius_to_the_nuclei_A": 1.78, "buckling_A": 1.79, "cell_moment_muB": {"r²SCAN+rVV10": 0.0, "HSE06+rVV10": 0.0, "rev-vdW-DF2": 0.0, "RPBE": 0.0}, "highest_filled_and_lowest_empty_level_from_the_upper_vacuum_eV": {"r²SCAN+rVV10": [-5.99, -0.99], "HSE06+rVV10": [-6.55, -1.15]}, "about": "This is the lowest form that was found from starts near the plain cut. One whose atoms have hopped to other sites could be lower.", "largest_move_as_the_opening_relaxed_A": 1.51}, "free_atom_moment_muB": {"r²SCAN+rVV10": 1.0, "HSE06+rVV10": 1.0, "rev-vdW-DF2": 1.0, "RPBE": 1.0}, "energies": {"barrier_from_above_eV": {"r²SCAN+rVV10": 1.16, "HSE06+rVV10": 1.24, "rev-vdW-DF2": 1.15, "RPBE": 1.29}, "binding_energy_eV": {"r²SCAN+rVV10": 0.68, "HSE06+rVV10": 0.4, "rev-vdW-DF2": 0.5, "RPBE": -0.11}, "top_over_the_free_atom_eV": {"r²SCAN+rVV10": 0.49, "HSE06+rVV10": 0.84, "rev-vdW-DF2": 0.66, "RPBE": 1.4}, "deepest_minimum_over_the_solid_metal_eV": {"r²SCAN+rVV10": 3.14}, "top_over_the_solid_metal_eV": {"r²SCAN+rVV10": 4.3}, "deepest_minimum_over_an_adatom_on_the_perfect_sheet_eV": {"r²SCAN+rVV10": -0.13, "HSE06+rVV10": -0.08, "rev-vdW-DF2": -0.13, "RPBE": -0.08}, "top_over_an_adatom_on_the_perfect_sheet_eV": {"r²SCAN+rVV10": 1.03, "HSE06+rVV10": 1.17, "rev-vdW-DF2": 1.03, "RPBE": 1.21}}, "agreement": {"barrier_from_above": "The 4 functionals span 0.14 eV (12% of r²SCAN+rVV10's value), and agree on the sign.", "binding_energy": "The 4 functionals span 0.79 eV (116% of r²SCAN+rVV10's value), and differ in sign.", "top_over_the_free_atom": "The 4 functionals span 0.91 eV (186% of r²SCAN+rVV10's value), and agree on the sign."}, "rates": {"about": "log₁₀ of the passages a second of an atom at the upper landing, by Arrhenius's law with an assumed, and not calculated, attempt frequency of 10¹³ per second. It leaves out getting away on the far side, and the atom's leaving by easier ways.", "at_100_C": {"r²SCAN+rVV10": -2.7, "HSE06+rVV10": -3.7, "rev-vdW-DF2": -2.5, "RPBE": -4.4, "spread_in_decades": 1.9}, "at_400_C": {"r²SCAN+rVV10": 4.3, "HSE06+rVV10": 3.7, "rev-vdW-DF2": 4.4, "RPBE": 3.3, "spread_in_decades": 1.0}}, "landing_from_above": {"height_A": 2.23, "nearest_neighbours_A": {"H": [2.27], "N": [2.42], "B": [2.62]}, "guest_hirshfeld_moment_muB": 0.75, "guest_bader_charge_e": -0.13, "largest_move_of_a_sheet_atom_A": 0.26, "cell_moment_muB": {"r²SCAN+rVV10": 1.0, "HSE06+rVV10": 1.0, "rev-vdW-DF2": 1.0, "RPBE": 1.0}, "highest_filled_and_lowest_empty_level_from_the_upper_vacuum_eV": {"r²SCAN+rVV10": [-5.59, -4.22], "HSE06+rVV10": [-5.64, -3.82]}}, "top_of_the_path": {"height_A": -0.0, "nearest_neighbours_A": {"H": [2.14, 2.14, 2.27, 2.27], "N": [2.54, 2.54]}, "guest_hirshfeld_moment_muB": 0.53, "guest_bader_charge_e": -0.1, "largest_move_of_a_sheet_atom_A": 0.76, "cell_moment_muB": {"r²SCAN+rVV10": 1.0, "HSE06+rVV10": 1.0, "rev-vdW-DF2": 1.0, "RPBE": 1.0}, "highest_filled_and_lowest_empty_level_from_the_upper_vacuum_eV": {"r²SCAN+rVV10": [-4.65, -3.8], "HSE06+rVV10": [-4.89, -3.43]}, "energy_of_bending_the_sheet_alone_eV": 0.68}, "path": {"about": "From above to below, in r²SCAN+rVV10. Energies count from the landing from above, and the images' include the smearing's entropy.", "steps": [{"minimum_eV": 0.0, "height_A": 2.23, "nearest_neighbours_A": {"H": [2.27], "N": [2.42], "B": [2.62]}}, {"hop": "climbed", "top_eV": 1.16, "images_height_A": [2.23, 2.01, 1.74, 1.05, -0.0, -1.17, -1.82, -2.06, -2.23], "images_eV": [0.0, 0.07, 0.31, 0.81, 1.16, 0.73, 0.24, 0.04, 0.0], "images_cell_moment_muB": [1.0, 1.0, 1.0, 1.0, 1.0, 1.0, 1.0, 1.0, 1.0]}, {"minimum_eV": 0.0, "height_A": -2.23, "nearest_neighbours_A": {"H": [2.27], "N": [2.42], "B": [2.62]}}], "crosses_this_far_from_the_axis_A": 0.5}, "structures": {"about": "Cartesian positions in Å, from r²SCAN+rVV10, of the guest and of 24 of the sheet's atoms about its way.", "cell": [[14.996, 0.0, 0.0], [-7.498, 12.987, 0.0], [0.0, 0.0, 14.0]], "empty": ["B -2.49 2.89 -0.25", "N -1.26 2.27 -0.64", "B 1.25 -3.62 0.19", "N 1.32 -2.20 0.01", "N 2.57 -0.04 -0.01", "B 0.00 2.96 -0.64", "N 1.26 2.33 -0.90", "N 0.00 4.36 -0.31", "B 2.54 -1.47 0.00", "B 3.76 0.72 -0.18", "B 2.51 2.92 -0.52", "N -3.78 -2.18 0.30", "B -3.75 0.71 0.24", "N -2.59 -0.04 0.63", "N -3.72 2.15 -0.01", "B -1.27 -3.64 0.52", "B -2.57 -1.48 0.64", "N -1.39 -2.25 0.89", "H -0.58 -1.79 1.28", "H -1.76 0.47 0.88", "H -1.28 1.29 -0.89", "H 1.27 1.40 -1.28", "H 1.71 0.46 0.17", "H 0.46 -1.71 -0.17"], "landing_from_above": ["Au -0.28 1.93 1.80", "B -2.50 2.89 -0.11", "N -1.22 2.23 -0.41", "B 1.26 -3.61 0.25", "N 1.32 -2.19 0.15", "N 2.57 -0.02 0.09", "B 0.04 2.95 -0.59", "N 1.27 2.32 -0.94", "N 0.01 4.37 -0.37", "B 2.54 -1.45 0.09", "B 3.76 0.73 -0.16", "B 2.52 2.92 -0.57", "N -3.78 -2.19 0.26", "B -3.76 0.70 0.31", "N -2.63 -0.07 0.73", "N -3.72 2.15 0.10", "B -1.28 -3.64 0.54", "B -2.59 -1.50 0.68", "N -1.42 -2.27 0.96", "H -0.65 -1.82 1.42", "H -1.83 0.42 1.13", "H -1.27 1.25 -0.65", "H 1.28 1.34 -1.19", "H 1.74 0.47 0.37", "H 0.46 -1.68 0.04"], "top_of_the_path": ["Au -0.44 0.25 0.00", "B -2.50 2.91 -0.35", "N -1.31 2.40 -1.03", "B 1.27 -3.63 0.35", "N 1.35 -2.22 0.17", "N 2.59 -0.06 -0.18", "B 0.00 3.03 -0.91", "N 1.27 2.42 -1.21", "N 0.01 4.37 -0.40", "B 2.56 -1.48 0.00", "B 3.77 0.71 -0.35", "B 2.53 2.94 -0.72", "N -3.78 -2.20 0.40", "B -3.77 0.71 0.35", "N -2.73 -0.06 1.02", "N -3.68 2.13 0.00", "B -1.29 -3.66 0.72", "B -2.63 -1.52 0.91", "N -1.46 -2.31 1.21", "H -0.65 -1.83 1.58", "H -2.06 0.45 1.58", "H -1.42 1.56 -1.58", "H 1.27 1.48 -1.58", "H 1.70 0.41 -0.07", "H 0.49 -1.67 0.06"]}, "run_times": ["relaxation with r²SCAN+rVV10 in our DFT code (2 atoms): 4 s on 8 vCPUs (AMD EPYC).", "starting structures, relaxed by the learned potential PET-MAD-S 1.6 (74 atoms): 88 s on 4 vCPUs (AMD EPYC).", "r²SCAN+rVV10 relaxations in our DFT code, with searches for lower electronic states, 14 runs (74 to 75 atoms): 35 to 118 s each on 16 vCPUs (AMD EPYC).", "a search for resting places and paths, by the learned potential PET-MAD-S 1.6 (75 atoms): 263 s on 8 vCPUs (AMD EPYC).", "r²SCAN+rVV10 climbing elastic band in our DFT code, with a search for lower electronic states at its top (75 atoms): 599 s on 16 vCPUs (AMD EPYC).", "single points in our DFT code, with searches for lower electronic states, by r²SCAN+rVV10, rev-vdW-DF2, RPBE, 4 runs (1 to 75 atoms): 43 to 121 s each on 16 vCPUs (AMD EPYC).", "HSE06+rVV10 single point in our DFT code, started from r²SCAN+rVV10's, with searches for lower electronic states, 4 runs (1 to 75 atoms): 19 to 25 s each on one H200.", "single points in our DFT code, with searches for lower electronic states, by r²SCAN+rVV10 (74 atoms): 28 s on 16 vCPUs (AMD EPYC).", "r²SCAN+rVV10 relaxation of the solid metal in our DFT code (1 atoms): 14 s on 8 vCPUs (AMD EPYC)."]}